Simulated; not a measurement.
{"formula": "PbNi2F6", "space_group": "P-31m", "property": "electric field gradients and quadrupole couplings", "method": {"name": "r²SCAN+U (U = 2.4 eV on Ni)", "program": "our DFT code", "known_error": "In our tests on 74 crystals, none a known magnet or with a U, 83 quadrupole couplings lay typically 10% from the measured ones, but small ones can be far off, and in four salts with nearly degenerate d orbitals Fe's Mössbauer splittings were mostly 1.6 to 3 times too large."}, "notes": ["The gradients are for atoms at rest. Vzz is the tensor's principal value of largest size. A coupling is the size of eQVzz/h, for the isotope's tabulated quadrupole moment Q (Stone, IAEA, INDC(NDS)-0833, 2021).", "Spin–orbit coupling is left out, which can move the gradients at and beside Pb. In our tests it moved some heavy elements' by next to nothing, and Bi's in Bi₂Se₃ by over half.", "The gradient at Ni is less sure than the known error says. In our repeats of gradients over 0.3 × 10²¹ V/m² that passed our other checks, our DFT code's and VASP's sizes differed by over a quarter at 17 of 48 sites of Ni and 12 of 44 of Ir, against 4% of all others.", "We haven't compared a gradient at Pb with measurement, so the known error doesn't cover it.", "The gradients are those of the magnetic state, whose order, uneven filling of the orbitals or slight distortion can give a site a gradient or an asymmetry that the structure's symmetry forbids. Where it makes a site's atoms differ, the largest is given. An NQR line leaves out the hyperfine field of that order, which would split it.", "The remaining notes are on the crystal's structure and ground state.", "In our tests on five chlorides and bromides, the gap in r²SCAN with a U was up to 1.5 eV too narrow. We have tested no fluoride, whose gap may be several eV too narrow.", "With spin–orbit coupling a gap in r²SCAN+U is usually too narrow, so it needn't be nearer the real one than the gap without.", "r²SCAN+U can choose the wrong magnetic order, or give one to a crystal that really has none."], "caution": "The crystal's structure or ground state is in some doubt; see the notes after the results.", "structure": {"cell": {"a": 5.276, "c": 5.284}, "sites": [["Pb", "1a", 0, 0, 0], ["Ni", "2d", "1/3", "2/3", 0.5], ["F", "6k", 0.3665, 0, 0.2907]], "relaxed_in": "r²SCAN+U (U = 2.4 eV on Ni)", "starting_structure": "a calculated one from the Alexandria database"}, "values": {"sites": {"Pb": {"Vzz_1e21_V_per_m2": -7.41, "asymmetry": 0.0}, "Ni": {"Vzz_1e21_V_per_m2": 0.32, "asymmetry": 0.0, "Vzz_axis": "along c", "isotope": "61Ni", "quadrupole_coupling_size_MHz": 1.24, "highest_NQR_line_MHz": 0.62}, "F": {"Vzz_1e21_V_per_m2": -6.87, "asymmetry": 0.04}}}, "ground_state": {"method": "r²SCAN+U", "program": "our DFT code", "energy_above_hull_meV_per_atom": 16, "magnetic_order": "antiferromagnetic", "kind_of_order_is_decided_in_this_method": false}, "notes_on_the_results": {"notes": ["By Löwdin's projections, Ni's d orbitals hold 8.19 electrons, and dxy + dx²−y² − (dxz + dyz)/2 − dz² is −0.01, with z along the axis of Vzz. These counts move charge from anions to cations, so they compare only between sites with like neighbours, and to about 0.03 electron. A positive imbalance makes Vzz more positive, but uneven p orbitals, which aren't counted, often outweigh it.", "The remaining notes are on the crystal's structure and ground state.", "The magnetic order is undecided, since the lowest states are too close to rank with confidence.", "The gap depends on the order: in r²SCAN+U and on the same k-points, another state, with a net moment of 4.0 μB per formula unit, has a gap that is 0.18 eV narrower."]}, "run_times": {"this_property": ["Our DFT code, r²SCAN+U single point with electric field gradients (18 atoms, 196 k-points, spin-polarised): 17 s on 16 vCPUs (Intel Xeon).", "Our DFT code, r²SCAN+U single point (18 atoms, 196 k-points, spin-polarised): 18 s on 16 vCPUs (Intel Xeon).", "Together these used 9.3 vCPU-minutes."]}}